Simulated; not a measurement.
{"formula": "AlTaVO6", "space_group": "P4_2nm", "property": "piezoelectric response", "method": {"name": "r²SCAN+U (U = 1 eV on V), from the Berry phases and stresses of strained cells, the Born charges and the vibrations at Γ, at 0 K", "program": "dft", "known_error": "In our tests of r²SCAN on three crystals like wurtzite, d₃₃ was 2 to 20% from the measured one, and a soft crystal's coefficients, or those whose electrons' and atoms' parts largely cancel, can be much further off; none of those tests was on a magnet."}, "notes": ["The values leave out spin–orbit coupling.", "The remaining notes are on the crystal's structure and ground state.", "r²SCAN+U can choose the wrong magnetic order, or give one to a crystal that really has none.", "A U can give moments to a compound with one d electron that really has none, as it does the metal SrVO₃, and VO₂, whose ions really pair."], "values": {"largest_longitudinal_e_C_per_m2": null, "largest_longitudinal_d_pC_per_N": null, "largest_shear_d_pC_per_N": null, "size_of_hydrostatic_d_pC_per_N": null, "largest_longitudinal_g_mV_m_per_N": null, "largest_thickness_coupling_k2_percent": null, "largest_shear_thickness_coupling_k2_percent": null, "largest_clamped_film_e31f_C_per_m2": null, "largest_harvesting_figure_GPa": null, "e_C_per_m2": null, "d_pC_per_N": null}, "structure": {"cell": {"a": 4.528, "c": 8.878}, "sites": [["Al", "2a", 0, 0, 0], ["Ta", "2a", 0, 0, 0.3383], ["V", "2a", 0, 0, 0.67], ["O", "4c", 0.1907, 0.1907, 0.8363], ["O", "4c", 0.2019, 0.2019, 0.1619], ["O", "4c", 0.2039, 0.2039, 0.4996]], "relaxed_in": "r²SCAN+U (U = 1 eV on V)", "starting_structure": "a calculated one from the Alexandria database"}, "ground_state": {"method": "r²SCAN+U", "program": "dft", "energy_above_hull_meV_per_atom": 24, "magnetic_order": "antiferromagnetic"}, "notes_on_the_results": {"notes": ["No reliable coefficients were found. A vibration at Γ is imaginary, at 59i cm⁻¹, so in r²SCAN+U the crystal would distort, unless zero-point motion or heat holds it. The response to a strain is given only at a minimum. That vibration's kinetic energy is 62% Ta, 22% V and 15% O. Moving the atoms along the vibration at 59i cm⁻¹ would lower the space group to Cm or Pc, or further, depending on how its components are combined."]}, "run_times": {"this_property": ["r²SCAN+U finite-difference Γ-point phonons with their ground state (18 atoms, 72 k-points, spin-polarised): 5.1 min on 16 vCPUs (Intel Xeon).", "r²SCAN+U single point with Berry-phase polarisation, 22 runs (18 atoms, 196 k-points, spin-polarised): 10 to 45 s each on 16 vCPUs, summing to 9.1 min.", "HSE06 single point (18 atoms, 32 k-points, spin-polarised): 92 s on 16 vCPUs (Intel Xeon).", "HSE06 DFPT permittivity and Born charges with their ground state (18 atoms, 32 k-points, further k-points of its own for the field's response, spin-polarised): 3.6 min on 32 vCPUs (Intel Xeon).", "Together these used 6.1 vCPU-hours."]}}